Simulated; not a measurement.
{"material": "MgAl₂S₄ on Mo₀.₅W₀.₅S₂", "family": "stacked monolayers of unlike semiconductors", "design": {"first": "Mo0.5W0.5S2", "second": "MgAl2S4"}, "what": "The band offsets of one monolayer on another. The barrier for an electron is the second sheet's conduction edge less the first's, and for a hole the first's valence edge less the second's. Where a sheet's two faces are of different elements, the one named last faces the other sheet. A polar sheet's free structure may be given either way up. No sheet's stability was tested. Structures are Cartesian, in Å.", "method": "Each free sheet is relaxed in r²SCAN+rVV10 within its structure type, after a rough relaxation in PBEsol. Its band edges against the vacuum are HSE06's, with r²SCAN's shift by spin–orbit coupling. A slightly strained common cell, relaxed in r²SCAN+rVV10, adds the dipole that joining makes. It stands for a twisted or incommensurate stack, on which the spacing and binding depend. The sheets' mixing of states and screening of each other are left out, as are excitons, and an alloy is one ordered cell. All is in VASP, without spin polarisation.", "check_against_measurements": {"summary": "No barrier for electrons was scored against a measurement in this family. Five between dichalcogenides of Mo, W or Pt were missed by 0.07 eV on average (Baranowski 2017, Li 2021, Catanzaro 2023, Zhao 2024, Zhang 2025). The one that was found for another sheet, from MoS₂ into BN, is converted from two measurements for holes that disagree (Xing 2020, Huberich 2026), and the calculation is 1.3 eV under their mean. The barrier for holes failed its check, mostly through doubtful measurements that it missed by up to 2.8 eV, as from WSe₂ into SnS₂ (Zribi 2019). It was 0.4 to 0.5 eV too small into BN from three dichalcogenides (Ulstrup 2019, Sushko 2020, Magorrian 2022), and 0.4 too large from MoSe₂ into PbI₂ (Xiao 2020). From WS₂ into GaS it is 0.97 eV, against 0.58 for stoichiometric GaS and 0.92 for a sulphur-poor film (Lu 2021). The least change below is a guess from those misses. No binding energy was checked.", "properties": {"barrier for electrons": {"bar": "unchecked", "least_change_taken_as_resolved": "0.6 eV"}}, "failed": {"barrier for holes": "an error in a change of 1.12 eV, against a bar of 0.35 and 1.07 for predicting no change, mostly through three doubtful measurements among nine"}}, "caution": "Some of these results are doubtful; see the notes after them.", "first": {"name": "Mo0.5W0.5S2", "formula": "MoWS4", "structure_type": "trigonal prisms, with the metals ordered in a 2×2 cell", "edges_against_the_facing_vacuum_eV": {"r2SCAN": {"valence": -6.015, "conduction": -4.175}, "HSE06": {"valence": -6.237, "conduction": -4.026}, "HSE06_with_spin_orbit_shift": {"valence": -6.098, "conduction": -4.047}}, "edges_in_this_cell's_zone": ["K", "K"], "gap_eV": 2.051, "least_direct_gap_eV": 2.051, "vacuum_rise_from_far_to_facing_side_eV": 0.0, "before_relaxing": {"symbols": ["S", "Mo", "S", "S", "Mo", "S", "S", "W", "S", "S", "W", "S"], "cell": [[6.3142, 0.0, 0.0], [-3.1571, 5.468258, 0.0], [0.0, 0.0, 17.153204]], "positions": [[-0.0, 1.822753, 7.0], [0.0, 0.0, 8.576602], [-0.0, 1.822753, 10.153204], [-1.57855, 4.556881, 7.0], [-1.57855, 2.734129, 8.576602], [-1.57855, 4.556881, 10.153204], [3.1571, 1.822753, 7.0], [3.1571, 0.0, 8.576602], [3.1571, 1.822753, 10.153204], [1.57855, 4.556881, 7.0], [1.57855, 2.734129, 8.576602], [1.57855, 4.556881, 10.153204]]}, "relaxed": {"symbols": ["S", "Mo", "S", "S", "Mo", "S", "S", "W", "S", "S", "W", "S"], "cell": [[6.349885, 0.000298, 0.0], [-3.174685, 5.498715, 0.0], [0.0, 0.0, 17.119215]], "positions": [[0.002468, 1.83433, 7.0], [0.004849, 0.0028, 8.559608], [0.002468, 1.83433, 10.119215], [-1.584874, 4.583688, 7.0], [-1.582493, 2.752157, 8.559608], [-1.584874, 4.583688, 10.119215], [3.172849, 1.831845, 7.001734], [-0.004997, 5.49583, 8.559608], [3.172849, 1.831845, 10.117481], [1.585507, 4.581203, 7.001734], [1.582345, 2.746472, 8.559608], [1.585507, 4.581203, 10.117481]]}}, "second": {"name": "MgAl2S4", "formula": "MgAl2S4", "structure_type": "octahedra between two planes of tetrahedra", "edges_against_the_facing_vacuum_eV": {"r2SCAN": {"valence": -5.553, "conduction": -3.004}, "HSE06": {"valence": -5.929, "conduction": -2.881}, "HSE06_with_spin_orbit_shift": {"valence": -5.899, "conduction": -2.881}}, "edges_in_this_cell's_zone": ["Γ", "M"], "gap_eV": 3.018, "least_direct_gap_eV": 3.237, "vacuum_rise_from_far_to_facing_side_eV": -0.0, "before_relaxing": {"symbols": ["Mg", "S", "Al", "S", "Al", "S", "S"], "cell": [[3.715232, 0.0, 0.0], [-1.857616, 3.217485, 0.0], [0.0, 0.0, 23.038373]], "positions": [[0.0, 0.0, 11.519186], [-0.0, 2.14499, 10.138035], [-0.0, 2.14499, 7.967679], [1.857616, 1.072495, 12.900337], [1.857616, 1.072495, 15.070693], [0.0, 0.0, 7.0], [0.0, 0.0, 16.038372]]}, "relaxed": {"symbols": ["Mg", "S", "Al", "S", "Al", "S", "S"], "cell": [[3.6778, 0.0, 0.0], [-1.8389, 3.185068, 0.0], [0.0, 0.0, 22.991426]], "positions": [[0.0, 0.0, 11.495713], [-0.0, 2.123379, 10.111002], [-0.0, 2.123379, 7.956874], [1.8389, 1.061689, 12.880424], [1.8389, 1.061689, 15.034552], [0.0, 0.0, 7.0], [0.0, 0.0, 15.991426]]}}, "alignment": "type II, with electrons in Mo₀.₅W₀.₅S₂ and holes in MgAl₂S₄, 1.96 eV apart", "barriers_from_first_into_second_eV": {"electron": 1.059, "hole": -0.091}, "stack": {"principal_strains": [[0.0224, 0.0223], [-0.0209, -0.021]], "spacing_A": 3.383, "rigid_binding_meV_per_A2": 14.87, "rise_of_second_sheet_by_the_dipole_eV": -0.107, "before_relaxing": {"symbols": ["S", "Mo", "S", "S", "Mo", "S", "S", "W", "S", "S", "W", "S", "S", "Mo", "S", "S", "Mo", "S", "S", "W", "S", "S", "W", "S", "S", "Mo", "S", "S", "Mo", "S", "S", "W", "S", "S", "W", "S", "S", "Mo", "S", "S", "Mo", "S", "S", "W", "S", "S", "W", "S", "Mg", "S", "Al", "S", "Al", "S", "S", "Mg", "S", "Al", "S", "Al", "S", "S", "Mg", "S", "Al", "S", "Al", "S", "S", "Mg", "S", "Al", "S", "Al", "S", "S", "Mg", "S", "Al", "S", "Al", "S", "S", "Mg", "S", "Al", "S", "Al", "S", "S", "Mg", "S", "Al", "S", "Al", "S", "S", "Mg", "S", "Al", "S", "Al", "S", "S", "Mg", "S", "Al", "S", "Al", "S", "S", "Mg", "S", "Al", "S", "Al", "S", "S", "Mg", "S", "Al", "S", "Al", "S", "S", "Mg", "S", "Al", "S", "Al", "S", "S", "Mg", "S", "Al", "S", "Al", "S", "S"], "cell": [[12.982656, 0.0, 0.0], [6.491328, 11.243892, 0.0], [0.0, 0.0, 29.512641]], "positions": [[4.868496, 4.682143, 7.0], [3.245664, 5.616222, 8.559608], [4.868496, 4.682143, 10.119215], [8.11416, 4.682142, 7.0], [6.491328, 5.616222, 8.559608], [8.11416, 4.682142, 10.119215], [3.245664, 1.876555, 7.001734], [8.11416, 2.817176, 8.559608], [3.245664, 1.876555, 10.117481], [6.491328, 1.876554, 7.001734], [4.868495, 2.817177, 8.559608], [6.491328, 1.876554, 10.117481], [11.359824, 4.682143, 7.0], [9.736992, 5.616222, 8.559608], [11.359824, 4.682143, 10.119215], [14.605488, 4.682142, 7.0], [12.982656, 5.616222, 8.559608], [14.605488, 4.682142, 10.119215], [9.736992, 1.876555, 7.001734], [14.605488, 2.817176, 8.559608], [9.736992, 1.876555, 10.117481], [12.982656, 1.876554, 7.001734], [11.359824, 2.817177, 8.559608], [12.982656, 1.876554, 10.117481], [8.11416, 10.304089, 7.0], [6.491328, 11.238168, 8.559608], [8.11416, 10.304089, 10.119215], [11.359824, 10.304089, 7.0], [9.736991, 11.238168, 8.559608], [11.359824, 10.304089, 10.119215], [6.491327, 7.498501, 7.001734], [11.359824, 8.439122, 8.559608], [6.491327, 7.498501, 10.117481], [9.736992, 7.4985, 7.001734], [8.114159, 8.439123, 8.559608], [9.736992, 7.4985, 10.117481], [14.605488, 10.304089, 7.0], [12.982656, 11.238168, 8.559608], [14.605488, 10.304089, 10.119215], [17.851152, 10.304089, 7.0], [16.228319, 11.238168, 8.559608], [17.851152, 10.304089, 10.119215], [12.982655, 7.498501, 7.001734], [17.851152, 8.439122, 8.559608], [12.982655, 7.498501, 10.117481], [16.22832, 7.4985, 7.001734], [14.605487, 8.439123, 8.559608], [16.22832, 7.4985, 10.117481], [16.288653, 10.548978, 18.016928], [14.790654, 9.107453, 19.401639], [14.790654, 9.107453, 21.555767], [14.291322, 11.125588, 16.632217], [14.291322, 11.125588, 14.478089], [16.288653, 10.548978, 22.512641], [16.288653, 10.548978, 13.521215], [15.289988, 7.089318, 18.016928], [13.791989, 5.647793, 19.401639], [13.791989, 5.647793, 21.555767], [13.292656, 7.665928, 16.632217], [13.292656, 7.665928, 14.478089], [15.289988, 7.089318, 22.512641], [15.289988, 7.089318, 13.521215], [14.291322, 3.629659, 18.016928], [12.793323, 2.188134, 19.401639], [12.793323, 2.188134, 21.555767], [12.29399, 4.206269, 16.632217], [12.29399, 4.206269, 14.478089], [14.291322, 3.629659, 22.512641], [14.291322, 3.629659, 13.521215], [12.793323, 9.684063, 18.016928], [11.295324, 8.242538, 19.401639], [11.295324, 8.242538, 21.555767], [10.795991, 10.260673, 16.632217], [10.795991, 10.260673, 14.478089], [12.793323, 9.684063, 22.512641], [12.793323, 9.684063, 13.521215], [11.794657, 6.224404, 18.016928], [10.296658, 4.782879, 19.401639], [10.296658, 4.782879, 21.555767], [9.797326, 6.801014, 16.632217], [9.797326, 6.801014, 14.478089], [11.794657, 6.224404, 22.512641], [11.794657, 6.224404, 13.521215], [10.795991, 2.764744, 18.016928], [9.297992, 1.32322, 19.401639], [9.297992, 1.32322, 21.555767], [8.79866, 3.341354, 16.632217], [8.79866, 3.341354, 14.478089], [10.795991, 2.764744, 22.512641], [10.795991, 2.764744, 13.521215], [9.297992, 8.819148, 18.016928], [7.799993, 7.377623, 19.401639], [7.799993, 7.377623, 21.555767], [7.300661, 9.395758, 16.632217], [7.300661, 9.395758, 14.478089], [9.297992, 8.819148, 22.512641], [9.297992, 8.819148, 13.521215], [8.299327, 5.359489, 18.016928], [6.801328, 3.917964, 19.401639], [6.801328, 3.917964, 21.555767], [6.301995, 5.936099, 16.632217], [6.301995, 5.936099, 14.478089], [8.299327, 5.359489, 22.512641], [8.299327, 5.359489, 13.521215], [7.300661, 1.89983, 18.016928], [5.802662, 0.458305, 19.401639], [5.802662, 0.458305, 21.555767], [5.303329, 2.47644, 16.632217], [5.303329, 2.47644, 14.478089], [7.300661, 1.89983, 22.512641], [7.300661, 1.89983, 13.521215], [5.802662, 7.954233, 18.016928], [4.304663, 6.512708, 19.401639], [4.304663, 6.512708, 21.555767], [16.787987, 8.530843, 16.632217], [16.787987, 8.530843, 14.478089], [5.802662, 7.954233, 22.512641], [5.802662, 7.954233, 13.521215], [4.803996, 4.494574, 18.016928], [3.305997, 3.053049, 19.401639], [3.305997, 3.053049, 21.555767], [15.789321, 5.071184, 16.632217], [15.789321, 5.071184, 14.478089], [4.803996, 4.494574, 22.512641], [4.803996, 4.494574, 13.521215], [3.80533, 1.034915, 18.016928], [8.798659, 10.837282, 19.401639], [8.798659, 10.837282, 21.555767], [1.807999, 1.611525, 16.632217], [1.807999, 1.611525, 14.478089], [3.80533, 1.034915, 22.512641], [3.80533, 1.034915, 13.521215], [0.31, 0.17, 18.016928], [18.285985, 9.972367, 19.401639], [18.285985, 9.972367, 21.555767], [11.295325, 0.74661, 16.632217], [11.295325, 0.74661, 14.478089], [0.31, 0.17, 22.512641], [0.31, 0.17, 13.521215]]}, "relaxed": {"symbols": ["S", "Mo", "S", "S", "Mo", "S", "S", "W", "S", "S", "W", "S", "S", "Mo", "S", "S", "Mo", "S", "S", "W", "S", "S", "W", "S", "S", "Mo", "S", "S", "Mo", "S", "S", "W", "S", "S", "W", "S", "S", "Mo", "S", "S", "Mo", "S", "S", "W", "S", "S", "W", "S", "Mg", "S", "Al", "S", "Al", "S", "S", "Mg", "S", "Al", "S", "Al", "S", "S", "Mg", "S", "Al", "S", "Al", "S", "S", "Mg", "S", "Al", "S", "Al", "S", "S", "Mg", "S", "Al", "S", "Al", "S", "S", "Mg", "S", "Al", "S", "Al", "S", "S", "Mg", "S", "Al", "S", "Al", "S", "S", "Mg", "S", "Al", "S", "Al", "S", "S", "Mg", "S", "Al", "S", "Al", "S", "S", "Mg", "S", "Al", "S", "Al", "S", "S", "Mg", "S", "Al", "S", "Al", "S", "S", "Mg", "S", "Al", "S", "Al", "S", "S", "Mg", "S", "Al", "S", "Al", "S", "S"], "cell": [[12.982656, 0.0, 0.0], [6.491328, 11.243892, 0.0], [0.0, 0.0, 29.550699]], "positions": [[4.868324, 4.680033, 7.0], [3.246607, 5.620132, 8.539666], [4.86793, 4.685169, 10.065763], [8.118106, 4.672101, 7.00635], [6.494233, 5.61186, 8.536659], [8.109018, 4.669, 10.076911], [3.236662, 1.877236, 7.017028], [8.109869, 2.811366, 8.5463], [3.24211, 1.891148, 10.083476], [6.487694, 1.873788, 7.010776], [4.863731, 2.819949, 8.540249], [6.477969, 1.879488, 10.07705], [11.363045, 4.675974, 7.019801], [9.737479, 5.60862, 8.551546], [11.355661, 4.674841, 10.097996], [14.59753, 4.682403, 7.012826], [12.98156, 5.616483, 8.559759], [14.614151, 4.691748, 10.087282], [9.738986, 1.871512, 7.02214], [14.601636, 2.824624, 8.554254], [9.727932, 1.873587, 10.091187], [12.979554, 1.879676, 7.023715], [11.357145, 2.816013, 8.559731], [12.982276, 1.883225, 10.097541], [8.115648, 10.302976, 7.021011], [6.49355, 11.238054, 8.560792], [8.115035, 10.29977, 10.09947], [11.354727, 10.29883, 7.021243], [9.734094, 11.238606, 8.558874], [11.354213, 10.304868, 10.099422], [6.497505, 7.505291, 7.012607], [11.359402, 8.439813, 8.562586], [6.499487, 7.49066, 10.077063], [9.741666, 7.500515, 7.021221], [8.119162, 8.438765, 8.554566], [9.737175, 7.488564, 10.091976], [14.606537, 10.300639, 7.021592], [12.978182, 11.234591, 8.555012], [14.601885, 10.303326, 10.099869], [17.853498, 10.30532, 7.020982], [16.22877, 11.232836, 8.561252], [17.85927, 10.297984, 10.099146], [12.982274, 7.502868, 7.027721], [4.8749, 8.441353, 8.550818], [12.986313, 7.502978, 10.097157], [16.228812, 7.510724, 7.014158], [14.607803, 8.442346, 8.559458], [16.240945, 7.500694, 10.082805], [16.286971, 10.558318, 18.001992], [14.791766, 9.107106, 19.405927], [14.790259, 9.105698, 21.553724], [14.292113, 11.126136, 16.603613], [14.293996, 11.120948, 14.457397], [16.28699, 10.547439, 22.546725], [16.286846, 10.549162, 13.462197], [15.286693, 7.095721, 17.995891], [13.797404, 5.645291, 19.404969], [13.79203, 5.64752, 21.553565], [13.290702, 7.669022, 16.602411], [13.288346, 7.664256, 14.456356], [15.289478, 7.089766, 22.550699], [15.282826, 7.082585, 13.476497], [14.307706, 3.629769, 18.000365], [12.79003, 2.186893, 19.399975], [12.792656, 2.188115, 21.549271], [12.303158, 4.204932, 16.602907], [12.293172, 4.209468, 14.456584], [14.290192, 3.629733, 22.548907], [14.290149, 3.620759, 13.473537], [12.795467, 9.689028, 17.998581], [11.302296, 8.241872, 19.408374], [11.294796, 8.242749, 21.556566], [10.798263, 10.258949, 16.598303], [10.800452, 10.254753, 14.452433], [12.793581, 9.685531, 22.546994], [12.797507, 9.680394, 13.460108], [11.806415, 6.219246, 17.997963], [10.295461, 4.791352, 19.40845], [10.295409, 4.782715, 21.556517], [9.80296, 6.801235, 16.607124], [9.800792, 6.809502, 14.461694], [11.795666, 6.222879, 22.547571], [11.792179, 6.227601, 13.460963], [10.787721, 2.779249, 17.995712], [9.297661, 1.330854, 19.404518], [9.298978, 1.323379, 21.553068], [8.795568, 3.347348, 16.6021], [8.806076, 3.345196, 14.456929], [10.794962, 2.764444, 22.547606], [10.80189, 2.769397, 13.463783], [9.309669, 8.822433, 17.998294], [7.803898, 7.381288, 19.404926], [7.799861, 7.37678, 21.552905], [7.297941, 9.389809, 16.608038], [7.29572, 9.399848, 14.461943], [9.295214, 8.818616, 22.548288], [9.293153, 8.824263, 13.467503], [8.296093, 5.361092, 18.00171], [6.801199, 3.916978, 19.410115], [6.801904, 3.916043, 21.557875], [6.298514, 5.941323, 16.616401], [6.299984, 5.940719, 14.472374], [8.299487, 5.360789, 22.549258], [8.298746, 5.371102, 13.485987], [7.299618, 1.900133, 17.99834], [5.801268, 0.458342, 19.404478], [5.801331, 0.457662, 21.552663], [5.302513, 2.475004, 16.612854], [5.307924, 2.470162, 14.468553], [7.302191, 1.896972, 22.548194], [7.309913, 1.900817, 13.481826], [5.79652, 7.952065, 18.023092], [4.296067, 6.509192, 19.41128], [4.303634, 6.513586, 21.558801], [16.787499, 8.536181, 16.607166], [16.779601, 8.53348, 14.4621], [5.803531, 7.953973, 22.549205], [5.792128, 7.957106, 13.482018], [4.8078, 4.494223, 18.00817], [3.3128, 3.046571, 19.407395], [3.305404, 3.052612, 21.556059], [15.793398, 5.074217, 16.609417], [15.784053, 5.066425, 14.464569], [4.804814, 4.494237, 22.547414], [4.805353, 4.490185, 13.494314], [3.802362, 1.025073, 17.99779], [8.796953, 10.836544, 19.406734], [8.800055, 10.837785, 21.554928], [1.807679, 1.606721, 16.599266], [1.805297, 1.602466, 14.453547], [3.805677, 1.033541, 22.550487], [3.812686, 1.028699, 13.475982], [0.308887, 0.163574, 17.996201], [18.281019, 9.975323, 19.409332], [18.28553, 9.972847, 21.557478], [11.291895, 0.754095, 16.600747], [11.295119, 0.74681, 14.454136], [0.31094, 0.17186, 22.545603], [0.305718, 0.166087, 13.456487]]}}, "notes_on_the_results": {"warnings": ["One barrier is too near zero for this method to settle the type of alignment."]}, "run_times": ["r²SCAN+rVV10 relaxation of a free sheet in VASP, on 5×5 k-points (12 atoms): 887 s on 16 vCPUs (AMD EPYC).", "r²SCAN and HSE06 bands of a free sheet in VASP, on 6×6 k-points (12 atoms): 373 s on 60 vCPUs (Intel Xeon).", "r²SCAN bands of a free sheet with spin–orbit coupling in VASP, on 6×6 k-points (12 atoms): 262 s on 60 vCPUs (Intel Xeon).", "r²SCAN+rVV10 relaxation of a free sheet in VASP, on 9×9 k-points (7 atoms): 466 s on 16 vCPUs (AMD EPYC).", "r²SCAN and HSE06 bands of a free sheet in VASP, on 12×12 k-points (7 atoms): 626 s on 16 vCPUs (AMD EPYC).", "r²SCAN bands of a free sheet with spin–orbit coupling in VASP, on 24×24 k-points (7 atoms): 370 s on 16 vCPUs (AMD EPYC).", "r²SCAN+rVV10 search for the stack's spacing in VASP, on 2×2 k-points (139 atoms): 1,357 s on 60 vCPUs (AMD EPYC).", "r²SCAN+rVV10 relaxation of the stack in VASP, on 2×2 k-points, 3 runs (139 atoms): 1,811 to 3,909 s each on 60 vCPUs (AMD EPYC, Intel Xeon).", "r²SCAN+rVV10 energy and dipole of the stack in VASP, on 2×2 k-points (139 atoms): 1,909 s on 60 vCPUs (Intel Xeon).", "r²SCAN+rVV10 energy and dipole of the stack's lower sheet in VASP, on 2×2 k-points (48 atoms): 962 s on 60 vCPUs (AMD EPYC).", "r²SCAN+rVV10 energy and dipole of the stack's upper sheet in VASP, on 2×2 k-points (91 atoms): 1,308 s on 60 vCPUs (AMD EPYC)."]}